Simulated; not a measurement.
{"formula": "Nb2Rh3In2", "space_group": "R-3m", "property": "optical response and colour of a metal", "method": {"name": "r²SCAN", "program": "dft", "known_error": "In our tests on 21 metals, its reflectance near 633 nm missed the measured one by 4 percentage points in the median, but by 19 to 28 in copper, TiN and AuAl₂, and in an earlier test by 38 in VN."}, "notes": ["The spectrum is that of independent particles, without local fields or spin–orbit coupling. The free electrons' damping isn't calculated, but taken as 0.1 eV. The transitions between bands are smeared by 0.1 eV, and their lifetimes, which would smooth peaks and dips, are left out.", "A reflectance is a flat surface's at normal incidence, and the colour is that of its mirror reflection in daylight. They and ε are means over polarisations. The film is free-standing and has that mean ε, and the sunlight is AM1.5G. The sphere is far smaller than the wavelength, and a value for a range is a mean over photon energy. The dip is the lowest clear local minimum from 390 to 750 nm, and its place is only rough.", "These are the figures of the magnetic order that is given, and can change much with that order. The plasma energy and colour can be far off if the moments are false.", "The lowest plasmon is taken as the first energy at which ε₁ rises through zero with an ε₂ under 2, or under 5 if that zero is sharp. The strongest peak of energy loss can lie far higher. Over 8 eV ε₁ often grazes zero, so the plasmon can be many eV wide, and another zero could have counted. Its energy hasn't been tested against measurement.", "The remaining notes are on the crystal's structure and ground state.", "r²SCAN can give a metal moments that are too large, or that the real one lacks, and can choose the wrong order."], "caution": "The crystal's structure or ground state is in some doubt; see the notes after the results.", "values": {"unscreened_plasma_energy_of_free_electrons_eV": 2.58, "least_unscreened_plasma_energy_over_polarisations_eV": 2.44, "polarisation_of_plasmon_and_onset": "along c", "lowest_plasmon_eV": 12.1, "interband_onset_eV": null, "reflectance_percent": {"450 nm": 50, "550 nm": 48, "633 nm": 50, "650 nm": 51}, "permittivity_at_633_nm": {"ε1": 7.6, "ε2": 20}, "dip_in_reflectance": {"wavelength_nm": 580, "reflectance_percent": 47}, "interband_ε2": {"0.5 eV": 46, "0.75 eV": 43, "1 eV": 33, "1.25 eV": 25, "1.5 eV": 22, "2 eV": 19, "3 eV": 24, "5 eV": 10}, "colour_CIELAB": {"L*": 75, "a*": 1, "b*": -2, "C*": 2}, "sunlight_absorbed_by_an_opaque_piece_percent": 47, "daylight_through_a_10_nm_film_percent": 23, "width_of_hyperbolic_range_eV": 0.0, "absorption_of_a_small_sphere_in_water_um2_per_um3": {"400 to 700 nm": 8.9, "700 to 1350 nm": 4.4}, "mean_interband_ε2_from_800_to_2500_nm": 33}, "structure": {"cell": {"a": 4.468, "c": 21.916}, "sites": [["Nb", "6c", 0, 0, 0.3812], ["Rh", "3a", 0, 0, 0], ["Rh", "6c", 0, 0, 0.2625], ["In", "6c", 0, 0, 0.13]], "relaxed_in": "r²SCAN", "starting_structure": "a calculated one from the Alexandria database"}, "ground_state": {"method": "r²SCAN", "program": "dft", "energy_above_hull_meV_per_atom": 76, "magnetic_order": "ferromagnetic"}, "notes_on_the_results": {"notes": ["The free electrons' plasma energy is 2.58 eV (2.4 across c and 2.8 along c). The plasmon is given for light polarised along c, where the crystal conducts best. That polarisation's ε₁ first rises through zero at 0.35 eV, but with an ε₂ of 53 that is too damped to count as a plasmon. The lowest zero that is sharp, or has little loss, is the plasmon at 12.10 eV.", "Up to 8 eV, the mean ε₂ of the transitions between bands has local peaks of 46 at 0.6 eV and 25 at 3.3 eV. For light polarised along c, the ε₂ of the transitions between bands is already over 1 at 0.3 eV, the lowest energy that is looked at, so no onset is given. A clear window, in which it stays under 1 just above the plasmon, is looked for only where the plasmon lies under 5 eV.", "The absorption of a small sphere of it in water has no strong, clear peak between 0.5 and 5 eV, but rises to 50 μm² per μm³ by 5 eV. The sphere's plasmon needs ε₁ near −3.5 and a small ε₂.", "From 3.82 eV to 4.01 eV, ε₁ is negative for one polarisation and positive for another, and that is the widest of several such stretches. But to count as hyperbolic it has to be larger in size than ε₂ in both, and no such range is 0.05 eV wide. Within that stretch it comes nearest at 3.92 eV, where ε is −3.2 + 21i across c and 0.50 + 17i along c.", "The remaining notes are on the crystal's structure and ground state.", "The ground state leaves out spin–orbit coupling, which is strong on Rh, and can change or remove the moments, and with them the order and any gap."]}, "run_times": {"this_property": ["r²SCAN single point with independent-particle optics (7 atoms, 1,600 k-points, 116 bands, k·p interpolation between the k-points, spin-polarised): 2.5 min on 16 vCPUs (Intel Xeon)."]}}